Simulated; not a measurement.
{"formula": "Cs4AgI3", "space_group": "Cmmm", "property": "refractive index and optical absorption", "method": {"name": "r²SCAN+rVV10 by independent particles, moved to HSE06's gap, without excitons, local fields, phonons or spin–orbit coupling", "program": "dft", "known_error": "In our tests on 54 crystals with direct gaps over 1.2 eV, it missed the refractive index measured below the gap by 3% on average, while Abbe numbers were about a quarter too high, and absorption near the edge was often only half the measured."}, "notes": ["If p, d or f levels of I form a band edge, spin–orbit coupling mixes them, which can shrink the spread between polarisations.", "The onsets share the error of HSE06's gap. In our tests on 80 compounds of Cu or Ag, HSE06 missed the measured gap by 0.35 eV on average, and was usually too narrow.", "Coordinates of k are in the reciprocal axes of the conventional cell.", "The remaining notes are on the crystal's structure and ground state.", "r²SCAN+rVV10 puts Cu's and Ag's filled d levels too high, so such a compound's gap is typically 1 to 2 eV too narrow, and can close."], "values": {"refractive_index_at_long_wavelengths": 1.83, "electronic_permittivity": 3.37, "refractive_index_at_589_nm": 1.99, "refractive_index_at_589_nm_by_polarisation": {"along a": 1.97, "along b": 1.96, "along c": 2.03}, "birefringence_at_long_wavelengths": 0.013, "birefringence_at_589_nm": 0.066, "abbe_number": null, "onset_of_direct_absorption_at_1_per_μm_eV": 2.68, "onset_above_band_gap_eV": 0.02, "onset_of_direct_absorption_at_10_per_μm_eV": 2.73, "direct_absorption_at_589_nm_per_μm": 0, "efficiency_of_an_ideal_solar_cell_0.5_μm_thick_by_direct_absorption_percent": 9.1}, "structure": {"cell": {"a": 10.826, "b": 15.268, "c": 5.387}, "sites": [["Cs", "4g", 0.2535, 0, 0], ["Cs", "4j", 0, 0.2522, 0.5], ["Ag", "2c", 0.5, 0, 0.5], ["I", "2d", 0, 0, 0.5], ["I", "4e", 0.25, 0.25, 0]], "relaxed_in": "r²SCAN+rVV10", "starting_structure": "a calculated one from the Alexandria database"}, "ground_state": {"method": "r²SCAN+rVV10", "program": "dft", "energy_above_hull_meV_per_atom": 94, "magnetic_order": "none"}, "notes_on_the_results": {"notes": ["Every transition is moved up by 0.26 eV, which makes the least direct gap 2.68 eV, as in HSE06. That is also its band gap, to within 0.02 eV.", "The transition across r²SCAN+rVV10's least direct gap, at the zone-boundary point k = (0, 0, 0.5), is allowed: its Kane energy 2|p|²/m is 1.28 eV, as a mean over polarisations (0.00 along a, 0.00 along b and 3.8 along c).", "Some polarisation reaches 1 per μm at 2.68 eV, and at 2.93 eV all of them do, a spread of 0.25 eV. By axis, it is first reached at 2.91 eV along a, 2.93 eV along b and 2.68 eV along c.", "Up to 10 eV, the mean ε₂, smoothed by 0.1 eV, has peaks of 4.4 at 3.4 eV, 3.0 at 6.1 eV, 2.9 at 6.9 eV and 3.4 at 8.5 eV.", "The mean index rises by 0.2444 from 656 to 486 nm, for an Abbe number of 4.0, which doesn't count, since the crystal absorbs at or near those wavelengths.", "Sunlight (AM1.5G) offers 4.4 mA/cm² above the band gap of 2.66 eV, of which a film 500 nm thick on a mirror, with no reflection at its front, absorbs 4.2. With only the radiative loss of a perfect absorber with that gap, a film's efficiency would be 9.1%."]}, "run_times": {"this_property": ["HSE06 single point with band energies (8 atoms, 45 k-points, bands at 6 k-points): 30 s on 16 vCPUs (Intel Xeon).", "r²SCAN+rVV10 single point with independent-particle optics (8 atoms, 48 k-points, 12-point k-mesh for the optics, 125 bands, k·p interpolation between the k-points): 86 s on 4 vCPUs (Intel Xeon).", "r²SCAN+rVV10 single point with independent-particle optics (8 atoms, 48 k-points, 1 k-point for the optics, 22 empty bands): 36 s on 4 vCPUs (Intel Xeon).", "Together these used 16 vCPU-minutes."]}}